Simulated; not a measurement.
{"formula": "Na6BeO4", "space_group": "P6_3mc", "property": "spin–orbit splittings at the band edges", "method": {"name": "r²SCAN with spin–orbit coupling", "program": "dft", "known_error": "In our tests on 11 semiconductors with no atom heavier than tellurium, r²SCAN's split-off energies were typically 5% under the measured ones (in Carrier and Wei, arXiv:cond-mat/0403409), while its gaps are usually too narrow, and its spin splittings have had only one test against measurement (Sakano et al., arXiv:1205.3005)."}, "notes": ["The bands, and so the gap, were made self-consistent with spin–orbit coupling, with no atom moved.", "Coordinates of k are in the reciprocal axes of the conventional cell.", "The remaining notes are on the crystal's structure and ground state.", "The gap in r²SCAN is typically 20 to 30% too narrow, by our tests."], "values": {"r²SCAN_gap_without_the_coupling_eV": 2.71, "r²SCAN_gap_with_the_coupling_eV": 2.71, "valence_top_at": "near k = (0.5, 0, 0.25)", "conduction_bottom_at": "Γ", "valence_spin_splitting_meV": 0, "conduction_spin_splitting_meV": 0, "conduction_spin_splitting_coefficient_α_eV_Å": "under 0.05"}, "structure": {"cell": {"a": 7.203, "c": 5.677}, "sites": [["Na", "6c", 0.1448, 0.8552, 0], ["Na", "6c", 0.4672, 0.5328, 0.3223], ["Be", "2b", "1/3", "2/3", 0.716], ["O", "2b", "1/3", "2/3", 0.0134], ["O", "6c", 0.2018, 0.7982, 0.6157]], "relaxed_in": "r²SCAN", "starting_structure": "a calculated one from the Materials Project"}, "ground_state": {"method": "r²SCAN", "program": "dft", "energy_above_hull_meV_per_atom": 26, "magnetic_order": "none"}, "notes_on_the_results": {"notes": ["Without the coupling, neither edge is a threefold level that lies clear of the other bands, so no split-off energy is given.", "Spins at the valence edge: the band's two branches lie within 1 meV of each other. The edge is a valley away from the k-points at which time reversal makes them meet, so it has no linear coefficient.", "Spins at the conduction edge: the band's two branches lie within 1 meV of each other. Near Γ they have no splitting that is linear in k, or one with a coefficient under 0.05 eV Å."]}, "run_times": {"this_property": ["r²SCAN+SOC single point with band energies (22 atoms, 4×4×4 k-mesh, with a search for the band edges over many further k-points): 43 s on 16 vCPUs (Intel Xeon)."]}}